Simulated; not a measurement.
{"formula": "Sr3Ag3Ga8", "space_group": "Immm", "property": "electric field gradients and quadrupole couplings", "method": {"name": "r²SCAN", "program": "dft", "known_error": "In our tests on 74 crystals, 83 quadrupole couplings of various elements lay typically 10% from the measured ones, and within 25% four times in five, though small ones can be far off."}, "notes": ["The gradients are for atoms at rest. Vzz is the tensor's principal value of largest size. A coupling is the size of eQVzz/h, for the isotope's tabulated quadrupole moment Q (Stone, IAEA, INDC(NDS)-0833, 2021). A site's number counts its element's sites in the structure's order."], "caution": "Some of these results are doubtful; see the notes after them.", "values": {"sites": {"Sr1": {"Vzz_1e21_V_per_m2": -1.29, "asymmetry": 0.05, "isotope": "87Sr", "quadrupole_coupling_size_MHz": 9.53, "highest_NQR_line_MHz": 1.59}, "Sr2": {"Vzz_1e21_V_per_m2": 2.36, "asymmetry": 0.48, "isotope": "87Sr", "quadrupole_coupling_size_MHz": 17.4, "highest_NQR_line_MHz": 2.85}, "Ag1": {"Vzz_1e21_V_per_m2": -2.77, "asymmetry": 0.0}, "Ag2": {"Vzz_1e21_V_per_m2": 2.1, "asymmetry": 0.39}, "Ga1": {"Vzz_1e21_V_per_m2": 5.15, "asymmetry": 0.79, "Vzz_axis": "at 78° to its shortest bond (to Ga)", "isotope": "69Ga", "quadrupole_coupling_size_MHz": 21.3, "highest_NQR_line_MHz": 11.7}, "Ga2": {"Vzz_1e21_V_per_m2": -2.1, "asymmetry": 0.93, "Vzz_axis": "along a", "isotope": "69Ga", "quadrupole_coupling_size_MHz": 8.7, "highest_NQR_line_MHz": 4.94}}}, "structure": {"cell": {"a": 4.42, "b": 10.003, "c": 13.23}, "sites": [["Sr", "2a", 0, 0, 0], ["Sr", "4i", 0, 0, 0.3061], ["Ag", "2d", 0.5, 0, 0.5], ["Ag", "4h", 0, 0.2066, 0.5], ["Ga", "8l", 0, 0.2753, 0.141], ["Ga", "8l", 0, 0.3666, 0.3355]], "relaxed_in": "r²SCAN", "starting_structure": "a calculated one from the Alexandria database"}, "ground_state": {"method": "r²SCAN", "program": "dft", "energy_above_hull_meV_per_atom": 29, "magnetic_order": "none"}, "notes_on_the_results": {"notes": ["At Ga2, a coarser mesh of k-points changes the gradient by 7%.", "By Löwdin's projections, Ga1's p orbital along the axis of Vzz holds 0.68 electrons, and the two across it 0.77 each on average; Ga2's p orbital along the axis of Vzz holds 0.75 electrons, and the two across it 0.74 each on average. These counts move charge from anions to cations, so they compare only between sites with like neighbours, and to about 0.03 electron. In our tests an imbalance of under 0.2 electron followed the gradient poorly.", "At Sr1, Sr2, Ag1 and Ag2, a coarser mesh of k-points may change the gradient by up to a quarter, or by 0.04 × 10²¹ V/m² where it is small.", "Where the asymmetry is near 1, Vzz's sign and axis say little."]}, "run_times": {"this_property": ["r²SCAN single point with electric field gradients, 2 runs (14 atoms): 12 s (324 k-points) and 21 s (675 k-points) on 16 vCPUs (AMD EPYC).", "r²SCAN single point (14 atoms, 324 k-points): 23 s on 16 vCPUs (AMD EPYC).", "Together these used 15 vCPU-minutes."]}}